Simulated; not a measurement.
{"formula": "Sr2SmPaO6", "space_group": "P2_1/c", "property": "refractive index and optical absorption", "method": {"name": "r²SCAN by independent particles, moved to HSE06's gap, without excitons, local fields, phonons or spin–orbit coupling", "program": "our DFT code", "known_error": "We have no test with 4f electrons held in the core, and in our tests on 54 other crystals with direct gaps over 1.2 eV, it missed the refractive index measured below the gap by 3% on average."}, "notes": ["The onsets share the error of HSE06's gap. In our three tests on gaps that end in an empty f level, HSE06 without spin–orbit coupling lay 0 to 1.1 eV above the measured optical gap.", "The remaining notes are on the crystal's structure and ground state.", "Few compounds of Pa have been made, so a missing competing phase is likelier than usual.", "Sm is calculated as trivalent, with its 4f electrons held in the core, so their moment and levels are left out. Its PAW file is pslibrary's, regenerated with an added f projector that was set by agreement with VASP.", "Sm's empty 4f level may really lie below the conduction band, and narrow the gap.", "Where empty 5f levels set the gap, that in r²SCAN can be far narrower than a hybrid functional's, and we haven't tested it against measurement.", "With spin–orbit coupling a gap in r²SCAN is usually too narrow, so it needn't be nearer the real one than the gap without.", "The ground state's values with spin–orbit coupling are our DFT code's without it, plus the changes that VASP finds in r²SCAN, since our DFT code can't add it with our PAW files that hold 4f electrons in the core."], "caution": "Some of these results are doubtful; see the notes after them.", "structure": {"cell": {"a": 6.016, "b": 6.182, "c": 10.493, "beta": 124.9}, "sites": [["Sr", "4e", 0.2354, 0.0472, 0.7487], ["Sm", "2a", 0, 0, 0], ["Pa", "2d", 0.5, 0, 0.5], ["O", "4e", 0.1525, 0.192, 0.4442], ["O", "4e", 0.2467, 0.7105, 0.4375], ["O", "4e", 0.3692, 0.0469, 0.2591]], "relaxed_in": "r²SCAN", "starting_structure": "a calculated one from the Alexandria database"}, "values": {"refractive_index_at_long_wavelengths": 1.9, "electronic_permittivity": 3.59, "refractive_index_at_589_nm": 1.92, "refractive_index_at_589_nm_by_polarisation": {"nearly perpendicular to the ab plane": 1.91, "along b": 1.93, "at 7° from a": 1.93}, "birefringence_at_long_wavelengths": 0.02, "birefringence_at_589_nm": 0.021, "abbe_number": 46, "onset_of_direct_absorption_at_1_per_μm_eV": 5.7, "onset_above_band_gap_eV": 0.28, "onset_of_direct_absorption_at_10_per_μm_eV": 6.39, "direct_absorption_at_589_nm_per_μm": 0, "efficiency_of_an_ideal_solar_cell_0.5_μm_thick_by_direct_absorption_percent": 0.0}, "ground_state": {"method": "r²SCAN", "program": "our DFT code", "energy_above_hull_meV_per_atom": 0, "magnetic_order_without_4f_moments": "none"}, "notes_on_the_results": {"notes": ["Every transition is moved up by 1.63 eV, which makes the least direct gap 5.55 eV, as in HSE06. The band gap in HSE06 is 5.42 eV, and without phonons nothing is absorbed between the two.", "The transition across r²SCAN's least direct gap, at Γ, is forbidden or nearly so: its Kane energy 2|p|²/m is under 0.01 eV. The first transition at that point whose mean Kane energy is 1 eV or more lies 2.22 eV higher.", "Some polarisation reaches 1 per μm at 5.66 eV, and at 6.19 eV all of them do, a spread of 0.53 eV. The first polarisation lies at 5° from a and the last along b, 90° apart. In between, the strongest absorption falls back to 0.99 per μm, at 5.92 eV.", "Up to 13 eV, the mean ε₂, smoothed by 0.1 eV, has peaks of 3.4 at 7.0 eV and 5.8 at 9.0 eV.", "If p, d or f levels of Pa form a band edge, spin–orbit coupling mixes them, which can brighten a weak or forbidden transition, though not one that parity forbids, and can shrink the spread between polarisations. The 4f electrons of Sm are held in the core, so every transition from or to them is missing, and the real crystal can absorb light below these onsets. r²SCAN misplaces the f levels of Pa, so the transitions from or to them are unreliable.", "Spin–orbit coupling, which is left out, narrows the least direct gap by an estimated 0.36 eV, and may move the onsets by as much.", "The remaining notes are on the crystal's structure and ground state.", "The ground state's band edges weren't searched for again with spin–orbit coupling, so its gap with that may be too wide."]}, "run_times": {"this_property": ["Our DFT code, HSE06 single point with band energies (20 atoms, 18 k-points, bands at 8 k-points): 3.3 min on 16 vCPUs (Intel Xeon).", "Our DFT code, r²SCAN single point with independent-particle optics (20 atoms, 60 k-points, 200 bands, k·p interpolation between the k-points): 3.1 min on 4 vCPUs (Intel Xeon).", "Our DFT code, r²SCAN single point with independent-particle optics (20 atoms, 60 k-points, 1 k-point for the optics, 91 empty bands): 51 s on 4 vCPUs (Intel Xeon).", "Together these used 68 vCPU-minutes."]}}